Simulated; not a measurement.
{"formula": "Rb2NpI2Br4", "space_group": "C2/m", "property": "refractive index and optical absorption", "method": {"name": "r²SCAN+rVV10 by independent particles, moved to HSE06's gap, without excitons, local fields, phonons or spin–orbit coupling", "program": "dft", "known_error": "We have no test on magnets, and in our tests on 54 other crystals with direct gaps over 1.2 eV, it missed the refractive index measured below the gap by 3% on average."}, "notes": ["Spin–orbit coupling, which is left out, splits a partly filled f shell, and may change the gap and this spectrum markedly.", "The onsets share the error of HSE06's gap. We have no test on such magnets, and in our tests on four magnetic dioxides of actinides HSE06 missed the measured gap by 0.3 eV on average.", "The remaining notes are on the crystal's structure and ground state.", "A partly filled 5f shell has several states in r²SCAN, and a calculation can end in one that is up to 0.1 eV per atom above the lowest, with another gap and another ranking of the magnetic orders. An order of the 5f electrons can distort a crystal far more here than it really does: in our tests it strained a cubic one by 3.5%.", "The ground state's moments on neptunium are the spins alone, without the orbital moments that spin–orbit coupling brings. The real moments on neptunium, and their order, may be quite different, or they may vanish.", "r²SCAN puts the filled 5f levels of neptunium too high and the empty ones too low, so the real gap may be much wider than r²SCAN's, as it was by 1.5 to 2 eV in our tests of three dioxides.", "With spin–orbit coupling a gap in r²SCAN+rVV10 is usually too narrow, so it needn't be nearer the real one than the gap without.", "r²SCAN+rVV10 can choose the wrong magnetic order, or give one to a crystal that really has none."], "caution": "Some of these results are doubtful; see the notes after them.", "values": {"refractive_index_at_long_wavelengths": 1.86, "electronic_permittivity": 3.47, "refractive_index_at_589_nm": 1.92, "refractive_index_at_589_nm_by_polarisation": {"along b": 1.89, "at 6° from c": 1.9, "nearly perpendicular to the bc plane": 1.98}, "birefringence_at_long_wavelengths": 0.067, "birefringence_at_589_nm": 0.092, "abbe_number": 16, "onset_of_direct_absorption_at_1_per_μm_eV": 2.92, "onset_above_band_gap_eV": 0.14, "onset_of_direct_absorption_at_10_per_μm_eV": 3.71, "direct_absorption_at_589_nm_per_μm": 0, "efficiency_of_an_ideal_solar_cell_0.5_μm_thick_by_direct_absorption_percent": 4.7}, "structure": {"cell": {"a": 13.772, "b": 7.681, "c": 7.815, "beta": 123.07}, "sites": [["Rb", "4i", 0.2439, 0, 0.7064], ["Np", "2a", 0, 0, 0], ["I", "4i", 0.2574, 0, 0.1905], ["Br", "8j", 0.0325, 0.2493, 0.2802]], "relaxed_in": "r²SCAN+rVV10", "starting_structure": "a calculated one from the Alexandria database"}, "ground_state": {"method": "r²SCAN+rVV10", "program": "dft", "energy_above_hull_meV_per_atom": 23, "magnetic_order": "antiferromagnetic", "kind_of_order_is_decided_in_this_method": false}, "notes_on_the_results": {"notes": ["Every transition is moved up by 1.47 eV, which makes the least direct gap 2.80 eV, as in HSE06. The band gap in HSE06 is 2.77 eV, and without phonons nothing is absorbed between the two.", "The transition across r²SCAN+rVV10's least direct gap is forbidden or nearly so: its Kane energy 2|p|²/m is under 0.01 eV. The first transition at that point whose mean Kane energy is 1 eV or more lies 2.48 eV higher.", "Some polarisation reaches 1 per μm at 2.90 eV, and at 3.37 eV all of them do, a spread of 0.47 eV. The first polarisation lies at 53° from c and the last at 26° from c, 79° apart. In between, the strongest absorption falls back to 2.0 per μm, at 3.21 eV.", "Up to 10 eV, the mean ε₂, smoothed by 0.1 eV, has peaks of 1.1 at 3.8 eV, 1.3 at 4.7 eV and 2.5 at 5.8 eV.", "Sunlight (AM1.5G) offers 3.3 mA/cm² above the band gap of 2.77 eV, of which a film 500 nm thick on a mirror, with no reflection at its front, absorbs 2.1. With only the radiative loss of a perfect absorber with that gap, a film's efficiency would be 4.7%. That is as uncertain as the absorption near the edge.", "The shift exceeds the gap that it corrects, so the strength of the absorption near the edge is uncertain. Where that absorption is strong, the index is uncertain too, even at long wavelengths. In a magnet one shift for all transitions is crude, and those within an ion's own shell, which colour many such crystals, are missing. With Np, spin–orbit coupling could lower the edge by anything from almost nothing to about 1.2 eV, and no value from this spectrum is corrected for that. If p, d or f levels of Np and I form a band edge, spin–orbit coupling mixes them, which can brighten a weak or forbidden transition, though not one that parity forbids, and can shrink the spread between polarisations. r²SCAN+rVV10 misplaces the f levels of Np, so the transitions from or to them are unreliable.", "The remaining notes are on the crystal's structure and ground state.", "The crystal's relaxation began in space group I4/mmm with 9 atoms in the primitive cell, and didn't keep that symmetry.", "The magnetic order is undecided, since the lowest states are too close to rank with confidence.", "The gap depends on the order: in r²SCAN+rVV10 and on the same k-points, another state, with a net moment of 3.0 μB per formula unit, has a gap that is 0.12 eV narrower."]}, "run_times": {"this_property": ["HSE06 single point with band energies, 2 runs (18 atoms, 15 k-points, bands at 6 k-points, spin-polarised): 8.4 to 8.5 min each on 32 vCPUs (Intel Xeon).", "PBEsol+U single point, 2 runs (18 atoms, 4 k-points, spin-polarised): 26 to 46 s each on 4 vCPUs (Intel Xeon).", "PBEsol+U search for the lowest filling of the orbitals (18 atoms, 4 k-points, spin-polarised, light settings): 6.3 min on 4 vCPUs (Intel Xeon).", "r²SCAN+rVV10 single point with independent-particle optics, 2 runs (18 atoms, 64 k-points, spin-polarised): 2.9 min (1 k-point for the optics, 56 empty bands) and 34 min (140 empty bands, k·p interpolation between the k-points) on 16 vCPUs (Intel Xeon).", "Together these used 19 vCPU-hours."]}}